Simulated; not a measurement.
{"formula": "Li2UBr6", "space_group": "C2/m", "property": "refractive index and optical absorption", "method": {"name": "r²SCAN+U by independent particles, moved to HSE06's gap, without excitons, local fields, phonons or spin–orbit coupling", "program": "dft", "known_error": "We have no test on magnets, and in our tests on 54 other crystals with direct gaps over 1.2 eV, it missed the refractive index measured below the gap by 3% on average."}, "notes": ["In a magnet one shift for all transitions is crude, and those within an ion's own shell, which colour many such crystals, are missing. With uranium, spin–orbit coupling could lower the edge by anything from almost nothing to about 1.2 eV, and no value from this spectrum is corrected for that. If p, d or f levels of uranium form a band edge, spin–orbit coupling mixes them, which can brighten a weak or forbidden transition, though not one that parity forbids, and can shrink the spread between polarisations. r²SCAN+U misplaces the f levels of uranium, so the transitions from or to them are unreliable.", "Spin–orbit coupling, which is left out, splits a partly filled f shell, and may change the gap and this spectrum markedly.", "The onsets share the error of HSE06's gap. We have no test on such magnets, and in our tests on four magnetic dioxides of actinides HSE06 missed the measured gap by 0.3 eV on average.", "Coordinates of k are in the reciprocal axes of the conventional cell.", "The remaining notes are on the crystal's structure and ground state.", "The ground state's moments on uranium are the spins alone, without the orbital moments that spin–orbit coupling brings. The real moments on uranium, and their order, may be quite different, or they may vanish.", "In our tests on UO₂, CeO₂ and CeF₃, the gap in r²SCAN+U was about 1 to 3 eV too narrow (against the measured gaps in Chen and Kaltsoyannis, J. Phys. Chem. C 126, 11426, 2022; Lukens et al., Chemical Science, 2023; and Itoh et al., Journal of Luminescence, 2009).", "With spin–orbit coupling a gap in r²SCAN+U is usually too narrow, so it needn't be nearer the real one than the gap without.", "r²SCAN+U can choose the wrong magnetic order, or give one to a crystal that really has none."], "caution": "Some of these results are doubtful; see the notes after them.", "structure": {"cell": {"a": 7.007, "b": 11.881, "c": 6.995, "beta": 110.96}, "sites": [["Li", "4g", 0, 0.1566, 0], ["U", "2c", 0, 0, 0.5], ["Br", "4i", 0.24, 0, 0.2535], ["Br", "8j", 0.2315, 0.1655, 0.7641]], "relaxed_in": "r²SCAN+U (U = 1 eV on uranium)", "starting_structure": "a calculated one from the Open Quantum Materials Database"}, "values": {"refractive_index_at_long_wavelengths": 1.85, "electronic_permittivity": 3.41, "refractive_index_at_589_nm": 1.9, "refractive_index_at_589_nm_by_polarisation": {"along a": 1.86, "along b": 1.91, "perpendicular to the ab plane": 1.92}, "birefringence_at_long_wavelengths": 0.052, "birefringence_at_589_nm": 0.061, "abbe_number": 23, "onset_of_direct_absorption_at_1_per_μm_eV": 3.14, "onset_above_band_gap_eV": 0.2, "onset_of_direct_absorption_at_10_per_μm_eV": 4.67, "direct_absorption_at_589_nm_per_μm": 0, "efficiency_of_an_ideal_solar_cell_0.5_μm_thick_by_direct_absorption_percent": 1.8}, "ground_state": {"method": "r²SCAN+U", "program": "dft", "energy_above_hull_meV_per_atom": 22, "magnetic_order": "ferromagnetic", "kind_of_order_is_decided_in_this_method": false}, "notes_on_the_results": {"notes": ["Every transition is moved up by 1.29 eV, which makes the least direct gap 2.99 eV, as in HSE06. The band gap in HSE06 is 2.95 eV, and without phonons nothing is absorbed between the two.", "The transition across r²SCAN+U's least direct gap, at the zone-boundary point k = (0, 1, 0.5), is forbidden or nearly so: its Kane energy 2|p|²/m is under 0.01 eV. The first transition at that point whose mean Kane energy is 1 eV or more lies 2.39 eV higher.", "Some polarisation reaches 1 per μm at 3.11 eV, but from 3.30 to 3.60 eV none does, and only at 3.74 eV do they all. The first polarisation lies at 31° from c and the last at 16° from a, 85° apart. In between, the strongest absorption falls back to 0.00 per μm, at 3.43 eV.", "Up to 10 eV, the mean ε₂, smoothed by 0.1 eV, has peaks of 2.3 at 5.6 eV, 4.0 at 7.2 eV and 5.3 at 9.4 eV.", "Sunlight (AM1.5G) offers 2.2 mA/cm² above the band gap of 2.95 eV, of which a film 500 nm thick on a mirror, with no reflection at its front, absorbs 0.7. With only the radiative loss of a perfect absorber with that gap, a film's efficiency would be 1.8%.", "A weaker band lies below the main absorption, and the onset at 1 per μm may be either's.", "The remaining notes are on the crystal's structure and ground state.", "The crystal lies 22 meV per atom above another structure of this formula, one from the Materials Project in space group P-31c.", "The magnetic order is undecided, since the lowest states are too close to rank with confidence.", "The gap depends on the order: in r²SCAN+U and on the same k-points, another state, with opposed spins and no net moment, has a gap that is 0.14 eV wider."]}, "run_times": {"this_property": ["HSE06 single point with band energies, 2 runs (9 atoms, 3×3×3 k-mesh, bands at 7 k-points, spin-polarised): 5.8 to 7.7 min each on 16 vCPUs (AMD EPYC).", "PBEsol+U single point, 2 runs (9 atoms, 12 k-points, spin-polarised): 8 to 11 s each on 4 vCPUs (AMD EPYC).", "PBEsol+U search for the lowest filling of the orbitals (9 atoms, 12 k-points, spin-polarised, light settings): 71 s on 4 vCPUs (AMD EPYC).", "r²SCAN+U single point with independent-particle optics, 2 runs (9 atoms, 160 k-points, spin-polarised): 43 s (1 k-point for the optics, 30 empty bands) and 3.7 min (60 empty bands, k·p interpolation between the k-points) on 16 vCPUs (AMD EPYC).", "Together these used 4.9 vCPU-hours."]}}